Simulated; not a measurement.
{"formula": "LaOF", "space_group": "R-3m", "property": "point defect", "of": {"defect": "V on La's site"}, "method": {"name": "r²SCAN supercell at one k-point, searched from several starting structures in PBEsol, relaxed in VASP, given its energies by single points in our DFT code, corrected for its size, and set against HSE06's band edges", "program": "VASP 6.6.1 for the supercells' structures, with our DFT code for their energies, our DFT code for the band edges and the permittivity, and pydefect 0.10.1 for the correction", "known_error": "Twenty-nine levels of Ti to Cu, nearly all in tetrahedral semiconductors, were 0.2 eV from measured ones on average, but both in gaps of over 3.5 eV were 0.8 too high; formation energies were 0.5 eV off for Schottky and Frenkel pairs, nearly all in halides, and a like calculation of neutral oxygen vacancies was 0.8 eV off. All those tests but the oxygen vacancies' had VASP's energies for the supercells, and not our DFT code's. The cells weren't relaxed again in our DFT code, which would usually change the energies only slightly. A capture's relaxation and emission peak are more sensitive to that."}, "notes": ["Charges from +2 to −4 were calculated, in a supercell of 66 atoms whose images lie 10.7 Å apart. There, at one mean-value k-point, away from Γ, VASP relaxed 44 defect structures with PBEsol, and then, with r²SCAN, the best at each charge that the defect held. A relaxation stops, often at its first step in the second functional, once it is predicted to gain under 4 meV more in the first or 8 meV in the second, and that gain is counted. One that runs out of steps may have up to 50 meV left. The size correction (after Kumagai and Oba) uses a static permittivity of 12.7 to 14.7 by axis.", "The remaining notes are on the crystal's structure and ground state.", "The gap in r²SCAN is typically 20 to 30% too narrow, by our tests."], "structure": {"cell": {"a": 4.049, "c": 20.224}, "sites": [["La", "6c", 0, 0, 0.2419], ["O", "6c", 0, 0, 0.1228], ["F", "6c", 0, 0, 0.3706]], "relaxed_in": "r²SCAN", "starting_structure": "a calculated one from the Materials Project"}, "values": {"host_band_gap_eV": 5.85, "stable_charges": [2, 1, 0, -1, -2, -3], "transition_levels": [{"charges": "+2/+1", "above_valence_band_eV": 2.89, "below_conduction_band_eV": 2.96}, {"charges": "+1/0", "above_valence_band_eV": 3.4, "below_conduction_band_eV": 2.45}, {"charges": "0/-1", "above_valence_band_eV": 4.38, "below_conduction_band_eV": 1.48}, {"charges": "-1/-2", "above_valence_band_eV": 4.83, "below_conduction_band_eV": 1.02}, {"charges": "-2/-3", "above_valence_band_eV": 5.37, "below_conduction_band_eV": 0.48}], "formation_energy_with_fermi_level_at_valence_band_top_eV": {"+2": -4.55, "+1": -1.66, "0": 1.74, "-1": 6.12, "-2": 10.95, "-3": 16.33, "-4": 22.6}, "formation_energy_with_fermi_level_in_mid_gap_eV": 1.27, "growth_for_these_energies": {"favours_the_defect": "most", "chemical_potentials_from_elements_at_0_K_eV": {"V": -0.09, "La": -3.07}, "in_equilibrium_with": ["solid LaF₃ from the Materials Project", "solid LaVO₃"]}, "unpaired_electrons": {"+2": 0, "+1": 1, "0": 2, "-1": 3, "-2": 4, "-3": 3}, "capture_of_a_carrier": {"charge_before": 2, "captures": "electron", "zero_phonon_line_eV": 2.96, "relaxation_energy_eV": 1.36, "mean_phonon_energy_meV": 78, "huang_rhys_factor": 17.4, "classical_barrier_to_nonradiative_capture_eV": 0.47, "emission_peak_if_radiative_eV": 1.6, "emission_width_at_300_K_eV": 0.81}}, "ground_state": {"method": "r²SCAN", "program": "our DFT code", "energy_above_hull_meV_per_atom": 0, "magnetic_order": "none"}, "notes_on_the_results": {"notes": ["Aligned by the mean electrostatic potential, HSE06's valence-band top lies 0.66 eV below r²SCAN's, and its conduction-band bottom 0.50 eV above r²SCAN's, whose gap is 4.69 eV with the supercell's settings. Unless it is said below, a deep level stays put while those edges move, so its depth changes by that edge's shift.", "The formation energies and levels are from single points in our DFT code with r²SCAN, at the same k-point, on the structures that VASP relaxed: the perfect cell's and the defect's at charges of +2, +1, 0, −1, −2, −3 and −4. The elements' energies are our DFT code's too, as the chemical potentials are. The structures, the spins, the orbitals that decide which states count and the relaxation that follows a capture are VASP's. So are r²SCAN's own gap and band edges above.", "At a charge of +2, it has 4 O at 1.74 Å, where La had 4 O at 2.42 Å and 4 F at 2.59 Å (of which 4 F are now 3.34 to 3.58 Å away), and lies 0.8 Å off the site. At a charge of +1, with one unpaired electron and 90% of the atoms' spin on one V, it has 4 O at 1.77 to 1.87 Å, where La had 4 O at 2.42 Å and 4 F at 2.59 Å (of which 4 F are now 3.28 to 3.52 Å away), and lies 0.8 Å off the site. At a charge of 0, with two unpaired electrons and 95% of the atoms' spin on one V, it has 4 O at 1.93 to 1.99 Å, where La had 4 O at 2.42 Å and 4 F at 2.59 Å (of which 4 F are now 3.21 to 3.42 Å away), and lies 0.7 Å off the site. At a charge of −1, with three unpaired electrons and 95% of the atoms' spin on one V, it has 3 O at 2.01 to 2.06 Å and 1 F at 2.21 Å, where La had 4 O at 2.42 Å and 4 F at 2.59 Å (of which 1 O is now 3.26 Å away and 3 F are now 3.32 Å away), and lies 0.8 Å off the site. At a charge of −2, with four unpaired electrons and 88% of the atoms' spin on one V, it has 3 O at 2.09 Å and 1 F at 2.16 Å, where La had 4 O at 2.42 Å and 4 F at 2.59 Å (of which 1 O is now 3.63 Å away and 3 F are now 3.57 to 3.67 Å away), and lies 1.2 Å off the site.", "At a charge of +2 the defect can capture an electron from the conduction-band bottom, which frees 2.96 eV. The atoms then move, by 2.4 amu^½ Å in mass-weighted distance, and give 1.36 eV to phonons, so the emission peaks at 1.60 eV. Of that relaxation, 0.39 eV is the correction for the cell's size, mostly for the ions' polarisation beyond it. The motion and its forces are only those within the cell. By the forces that set off that motion, the phonons' mean energy is 78 meV, and so the Huang–Rhys factor is 17. That makes the band 0.77 eV wide at half its height in the cold, and 0.81 eV at 300 K. The two states' parabolas cross 0.47 eV up, which is the classical barrier to capture without light. Any error in HSE06's gap passes into these energies. Stiff modes rule the phonons' mean energy, so the Huang–Rhys factor is a lower bound. This isn't the light of a transition within V's own d or f shells, which wasn't calculated. In our tests in GaN, this method's emission peaks were 0.15 to 0.9 eV too low.", "At a charge of +2, −1 and −2 at least one starting structure didn't settle, or rearranged the whole cell, and is left out. Where V has a partly filled d or f shell, its levels are less sure, since r²SCAN misplaces such a shell. Much of the conduction-band bottom lies on La, whose 4f levels r²SCAN misplaces, so the defect's levels are less sure than usual.", "F₂ and O₂ are taken as no richer than at 1000 K and 1 bar, and all else is at 0 K. With the Fermi level less than 2.27 eV above the valence-band top, or less than 0.41 eV below the conduction-band bottom, its energy is below zero, so it would form until it had pushed the Fermi level back.", "At a charge of −4, where it isn't stable, the last carriers may be the band's own, which only so small a cell holds near the defect. The size correction reaches 2.5 eV, so the energy at a charge of −3 and −4 is less sure. The level (−2/−3) lies inside r²SCAN's own conduction band, and would leave the gap if it moved with that edge to HSE06's. Its structure at a charge of −3 isn't described here, and may differ by bonds that are broken or made. Only the nearest neighbours are listed, so longer bonds may be left out. HSE06 often makes so wide a gap too narrow, by a few tenths of an eV or, in the widest, by over 2 eV, so levels may lie further from one edge or both than is given, and one just inside the true gap may be missed. The edges' error also passes into the formation energies of charged states, and of those with a shallow or localised carrier."]}, "run_times": {"this_property": ["Our DFT code, r²SCAN single point (6 atoms, 108 k-points): 5 s on 4 vCPUs (AMD EPYC).", "Our DFT code, HSE06 single point with band energies (6 atoms, 64 k-points, bands at 1 k-point): 16 s on 16 vCPUs (AMD EPYC).", "Our DFT code, r²SCAN single point with band energies (6 atoms, 196 k-points, bands at 4 k-points): 5 s on 4 vCPUs (AMD EPYC).", "Our DFT code, r²SCAN DFPT Γ-point phonons, permittivity and Born charges with their ground state (6 atoms, 108 k-points, further k-points of its own for the field's response): 23 s on 4 vCPUs (AMD EPYC).", "pydefect, finite-size charge corrections, 42 runs: 2 to 3 s each on 4 vCPUs, summing to 88 s.", "Our DFT code, r²SCAN single point, 8 runs (66 atoms, 1 k-point): from 10 s to 2.3 min (spin-polarised, charged cell) on 4 vCPUs (Intel Xeon), summing to 12 min.", "Its runs, timed or not, include those on the perfect crystal, and any on an element, but not those behind its hull of competing phases."]}}